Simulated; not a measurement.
{"formula": "YNi2Al3", "space_group": "P6/mmm", "property": "phonon spectrum", "method": {"name": "harmonic phonons by finite displacements in r²SCAN", "program": "The DFT code for the forces and phonopy 4.13 for the interpolation, with our own scripts for the force constants and sums", "known_error": "In our tests on crystals that r²SCAN makes metals without moments, the entropy at 298 K was typically 2% from the measured one and at worst 13% too low (13 crystals), the highest optical frequency at Γ, without any longitudinal shift, typically 4% and at worst 14% (14), and the zone's boundary wasn't tested."}, "notes": ["The force constants are from frozen waves at 6 distinct wavevectors, on a superlattice that is at least 16 Å across.", "The electrons are smeared by 0.15 eV, which weakens any anomaly that comes from the Fermi surface.", "The sums over the modes are given whether or not the crystal survives to each temperature, and leave out anharmonicity, thermal expansion and the electrons' part.", "The k-points can move a metal's low modes far: in our tests a denser mesh raised one by half in one metal, and made a large imaginary one real in another.", "An instability that the Fermi surface causes between the calculated wavevectors could be missed, as could a weak one to a uniform strain.", "The Debye temperature is that of a Debye spectrum with the same mean frequency, and can lie far from the usual one, which rests on the sound waves.", "The dispersion's lines are in the reciprocal axes of the conventional cell, and run from Γ up to the wave that doubles the primitive cell. A point with * is interpolated, which is least sure for the lowest branches, and can make a real mode imaginary."], "structure": {"cell": {"a": 8.975, "c": 4.047}, "sites": [["Y", "1a", 0, 0, 0], ["Y", "2d", "1/3", "2/3", 0.5], ["Ni", "6l", 0.1809, 0.3618, 0], ["Al", "3f", 0.5, 0, 0], ["Al", "6k", 0.2971, 0, 0.5]], "relaxed_in": "r²SCAN", "starting_structure": "a calculated one from the Materials Project"}, "values": {"has_imaginary_modes": false, "highest_frequency_cm-1": 393, "optical_frequencies_at_gamma_cm-1": [103, 108, 108, 112, 127, 127, 131, 141, 141, 144, 155, 155, 160, 160, 161, 165, 171, 176, 176, 181, 190, 190, 203, 203, 220, 227, 227, 234, 234, 239, 240, 240, 255, 259, 264, 270, 270, 302, 302, 326, 343, 343, 360, 360, 361, 361, 361, 361, 363, 367, 369], "frequencies_at_zone_boundary_cm-1": {"M": [70, 76, 79, 81, 100, 106, 126, 126, 126, 128, 130, 135, 137, 143, 155, 163, 163, 164, 165, 168, 168, 171, 176, 180, 190, 194, 195, 221, 222, 228, 232, 237, 242, 245, 247, 249, 253, 260, 264, 272, 308, 312, 331, 336, 341, 353, 353, 361, 362, 362, 363, 365, 367, 374], "A": [108, 108, 111, 112, 122, 136, 136, 139, 139, 150, 150, 156, 157, 157, 161, 166, 168, 168, 173, 173, 175, 176, 176, 188, 192, 192, 200, 206, 206, 214, 227, 239, 239, 240, 248, 264, 264, 277, 289, 289, 311, 311, 312, 312, 319, 336, 338, 338, 362, 362, 380, 393, 393, 393], "L": [110, 110, 114, 116, 126, 139, 141, 141, 142, 143, 146, 154, 154, 160, 163, 165, 167, 168, 170, 170, 175, 175, 186, 190, 196, 196, 199, 201, 203, 206, 230, 231, 244, 253, 256, 258, 260, 281, 285, 286, 287, 298, 312, 322, 329, 337, 337, 339, 361, 362, 383, 392, 392, 393]}, "dispersion_cm-1": {"(ζ, 0, 0)": {"ζ = 0": [0, 0, 0, 103, 108, 108, 112, 127, 127, 131, 141, 141, 144, 155, 155, 160, 160, 161, 165, 171, 176, 176, 181, 190, 190, 203, 203, 220, 227, 227, 234, 234, 239, 240, 240, 255, 259, 264, 270, 270, 302, 302, 326, 343, 343, 360, 360, 361, 361, 361, 361, 363, 367, 369], "ζ = 1/4*": [40, 42, 67, 100, 101, 108, 108, 121, 128, 132, 132, 135, 146, 157, 159, 161, 162, 163, 165, 165, 174, 174, 180, 187, 190, 193, 199, 221, 225, 228, 233, 237, 239, 243, 245, 250, 257, 260, 268, 272, 305, 308, 328, 340, 342, 356, 356, 361, 362, 362, 363, 363, 368, 372], "ζ = 1/2": [70, 76, 79, 81, 100, 106, 126, 126, 126, 128, 130, 135, 137, 143, 155, 163, 163, 164, 165, 168, 168, 171, 176, 180, 190, 194, 195, 221, 222, 228, 232, 237, 242, 245, 247, 249, 253, 260, 264, 272, 308, 312, 331, 336, 341, 353, 353, 361, 362, 362, 363, 365, 367, 374]}, "(ζ, ζ, 0)": {"ζ = 0": [0, 0, 0, 103, 108, 108, 112, 127, 127, 131, 141, 141, 144, 155, 155, 160, 160, 161, 165, 171, 176, 176, 181, 190, 190, 203, 203, 220, 227, 227, 234, 234, 239, 240, 240, 255, 259, 264, 270, 270, 302, 302, 326, 343, 343, 360, 360, 361, 361, 361, 361, 363, 367, 369], "ζ = 1/3*": [78, 78, 82, 90, 90, 95, 126, 126, 130, 130, 135, 138, 144, 144, 146, 156, 164, 164, 167, 167, 168, 172, 172, 180, 189, 194, 194, 221, 222, 222, 237, 239, 239, 243, 250, 250, 257, 257, 262, 272, 311, 311, 334, 334, 341, 352, 352, 361, 361, 363, 363, 366, 366, 375], "ζ = 1/2": [70, 76, 79, 81, 100, 106, 126, 126, 126, 128, 130, 135, 137, 143, 155, 163, 163, 164, 165, 168, 168, 171, 176, 180, 190, 194, 195, 221, 222, 228, 232, 237, 242, 245, 247, 249, 253, 260, 264, 272, 308, 312, 331, 336, 341, 353, 353, 361, 362, 362, 363, 365, 367, 374]}, "(0, 0, ζ)": {"ζ = 0": [0, 0, 0, 103, 108, 108, 112, 127, 127, 131, 141, 141, 144, 155, 155, 160, 160, 161, 165, 171, 176, 176, 181, 190, 190, 203, 203, 220, 227, 227, 234, 234, 239, 240, 240, 255, 259, 264, 270, 270, 302, 302, 326, 343, 343, 360, 360, 361, 361, 361, 361, 363, 367, 369], "ζ = 1/4": [77, 77, 106, 111, 112, 119, 119, 128, 128, 151, 156, 156, 159, 160, 160, 163, 167, 167, 168, 169, 173, 173, 189, 189, 190, 196, 196, 204, 204, 218, 221, 232, 232, 243, 248, 268, 268, 280, 280, 297, 299, 304, 304, 320, 320, 352, 352, 359, 362, 362, 376, 380, 380, 383], "ζ = 1/2": [108, 108, 111, 112, 122, 136, 136, 139, 139, 150, 150, 156, 157, 157, 161, 166, 168, 168, 173, 173, 175, 176, 176, 188, 192, 192, 200, 206, 206, 214, 227, 239, 239, 240, 248, 264, 264, 277, 289, 289, 311, 311, 312, 312, 319, 336, 338, 338, 362, 362, 380, 393, 393, 393]}}, "density_of_states": {"bin_width_cm-1": 20, "percent_of_modes": [0, 0, 0, 1, 2, 6, 8, 10, 13, 11, 4, 5, 7, 5, 4, 5, 3, 5, 8, 4]}, "mean_frequency_cm-1": 224, "mean_frequency_by_element_cm-1": {"Y": 138, "Ni": 178, "Al": 283}, "debye_temperature_of_the_mean_frequency_K": 429, "widest_gap_cm-1": 0, "zero_point_energy_meV_per_atom": 41.6, "vibrational_free_energy_meV_per_atom": {"50 K": 41, "100 K": 39, "200 K": 26, "298 K": 4, "600 K": -107, "1000 K": -313}, "vibrational_entropy_J_per_K_mol_atoms": {"50 K": 1.3, "100 K": 6.7, "200 K": 18.0, "298 K": 26.5, "600 K": 42.9, "1000 K": 55.4}, "isochoric_heat_capacity_J_per_K_mol_atoms": {"50 K": 3.9, "100 K": 12.1, "200 K": 19.9, "298 K": 22.4, "600 K": 24.3, "1000 K": 24.7}, "isochoric_specific_heat_at_298_K_J_per_g_K": 0.468, "mean_on_site_force_constant_N_per_m": {"Y": 110, "Ni": 119, "Al": 136}, "rms_displacement_along_one_axis_at_298_K_Å": {"Y": 0.076, "Ni": 0.074, "Al": 0.075}, "rms_displacement_along_one_axis_at_0_K_Å": {"Y": 0.039, "Ni": 0.042, "Al": 0.05}, "rms_displacement_by_axis_at_298_K_Å": {"Y": {"c": 0.085, "perpendicular to c": 0.07}, "Ni": {"c": 0.069, "perpendicular to c": 0.076}, "Al": {"c": 0.07, "perpendicular to c": 0.077}}}, "ground_state": {"method": "r²SCAN", "program": "dft", "energy_above_hull_meV_per_atom": 0, "magnetic_order": "none"}, "notes_on_the_results": {"notes": ["The zone's boundary is listed only where a wave doubles the cell. The softest mode there has 45% of its kinetic energy on Ni, 37% on Y and 18% on Al, and moves the atoms mostly perpendicular to c. Y moves furthest.", "The spectrum has no gap wider than 6 cm⁻¹."]}, "run_times": {"this_property": ["r²SCAN single point, 44 runs: from 12 s (18 atoms, 432 k-points) to 7.1 min (72 atoms, 108 k-points) on 16 vCPUs (AMD EPYC), summing to 2.4 h.", "phonopy, phonon spectrum and thermal properties from given force constants (18 atoms): 2 s on 4 vCPUs (AMD EPYC).", "phonopy, phonon density of states from given force constants (18 atoms): 1 s on 4 vCPUs (AMD EPYC).", "phonopy, phonon dispersion from given force constants (18 atoms): 2 s on 4 vCPUs (AMD EPYC).", "Together these used 38 vCPU-hours."]}}